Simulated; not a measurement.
{"formula": "LaNiPtAl", "space_group": "R3m", "property": "plasma frequency and Fermi velocity", "method": {"name": "r²SCAN", "program": "The DFT code and BoltzTraP2 26.3.1", "known_error": "In our tests on 28 metals, its plasma frequencies missed the measured ones by 13% in the median and were mostly too high, most of all in the magnets Fe and FeSn, at 1.7 and 2.6 times the measured."}, "notes": ["BoltzTraP2 interpolated the bands from 299 irreducible k-points. The sums over the Fermi surface are at 300 K, without spin–orbit coupling. The plasma frequency is Drude's, unscreened. All electrons are taken to have one mean free path λ, which isn't calculated. Correlations that make electrons heavier are left out."], "values": {"plasma_frequency_eV": 4.88, "rms_fermi_velocity_1e5_m_per_s": 5.39, "resistivity_times_mean_free_path_1e-16_ohm_m2": 12.5, "lowest_plasma_frequency_eV": 3.82, "highest_plasma_frequency_eV": 5.34, "resistivity_times_mean_free_path_along_best_axis_1e-16_ohm_m2": 11.1, "resistivity_times_mean_free_path_along_worst_axis_1e-16_ohm_m2": 16.9}, "structure": {"cell": {"a": 4.264, "c": 15.132}, "sites": [["La", "3a", 0, 0, 0], ["Ni", "3a", 0, 0, 0.1994], ["Pt", "3a", 0, 0, 0.7968], ["Al", "3a", 0, 0, 0.5013]], "relaxed_in": "r²SCAN", "starting_structure": "a calculated one from the Alexandria database"}, "ground_state": {"method": "r²SCAN", "program": "dft", "energy_above_hull_meV_per_atom": 110, "magnetic_order": "none"}, "notes_on_the_results": {"notes": ["The plasma frequency is 5.34 eV in the ab plane and 3.82 along c, with a root mean square of 4.88. On their own k-mesh, these sums have 0.62 states per eV and atom at the Fermi level.", "The resistivity times λ is 11.1 × 10⁻¹⁶ Ω m² in the ab plane and 16.9 along c, with a harmonic mean of 12.5."]}, "run_times": {"this_property": ["r²SCAN single point with band energies, 3 runs (4 atoms, 675 k-points): from 17 s (bands at 133 k-points) to 38 s (bands at 320 k-points) on 4 vCPUs (Intel Xeon), summing to 77 s.", "BoltzTraP2, band interpolation and Boltzmann transport, 2 runs (4 atoms, 3 bands): 7 s (133 irreducible k-points) and 8 s (299 irreducible k-points) on 4 vCPUs (AMD EPYC).", "Together these used 6.1 vCPU-minutes."]}}